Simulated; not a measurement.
{"formula": "Y2AlGe2", "space_group": "P4/mbm", "property": "Bader charges", "method": {"name": "r²SCAN, with Bader's analysis of the density", "program": "our DFT code", "known_error": "In our tests on over 100 crystals, our DFT code's and VASP's mean charges of an element differed by 0.01 e in the median, and by about 0.3 e at most, in perchlorates, where our DFT code's match a calculation with all the electrons."}, "notes": ["A Bader charge is not an oxidation state: in a salt it's usually smaller, and in an alloy it also counts how the atoms share the space.", "Our own script averages the atoms' charges, and gives any maximum of the density on a bond between two like atoms of a non-metal or metalloid to those atoms.", "Electrons between the atoms, as in an electride, count as an atom's unless the density has a maximum there."], "caution": "The crystal's structure or ground state is in some doubt; see the notes after the results.", "values": {"mean_charges_e": {"Y": 1.52, "Al": 0.48, "Ge": -1.76}, "mean_basin_volumes_Å3": {"Y": 16.4, "Al": 18.4, "Ge": 27.1}}, "structure": {"cell": {"a": 6.98, "c": 4.327}, "sites": [["Y", "4g", 0.1771, 0.6771, 0], ["Al", "2b", 0, 0, 0.5], ["Ge", "4h", 0.3714, 0.8714, 0.5]], "relaxed_in": "r²SCAN", "starting_structure": "a calculated one from the Alexandria database"}, "ground_state": {"method": "r²SCAN", "program": "our DFT code", "energy_above_hull_meV_per_atom": 24, "magnetic_order": "none"}, "notes_on_the_results": {"notes": ["The remaining notes are on the crystal's structure and ground state.", "Another structure of this formula, one built by analogy with a form of Y₂AlSi₂, in space group Immm, lies 18 meV per atom below the crystal."]}, "run_times": {"this_property": ["Our DFT code, r²SCAN single point with Bader charges (10 atoms, 400 k-points): 45 s on 4 vCPUs (Intel Xeon)."]}}